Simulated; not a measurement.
{"formula": "Bi3Te4O10Cl5", "space_group": "C2/m", "property": "band gap", "method": {"name": "HSE06, without phonons or spin–orbit coupling, but for the values that name the coupling", "program": "dft", "known_error": "In our tests on 56 compounds of Tl, Pb or Bi, HSE06 without spin–orbit coupling missed the measured gap by 0.5 eV on average, and was usually too wide."}, "notes": ["HSE06's band edges were sought on its k-mesh, at points where the ground state's bands lie at or near their edges, and where its own levels pointed to a narrower gap. So a place that symmetry doesn't fix is usually taken from those bands, and is only rough.", "The change that spin–orbit coupling makes to the gap is from HSE06 made self-consistent with it.", "In our tests on 16 gaps under 4 eV, HSE06 with the coupling was 0.2 eV narrower than measured on average, and it can be 1 eV narrower in an ionic crystal.", "Coordinates of k are in the reciprocal axes of the conventional cell."], "values": {"band_gap_eV": 3.5, "gap_type": "indirect", "valence_top_at": "zone-boundary point k = (0.5, 0.5, 0)", "conduction_bottom_at": "near k = (1, 0.3, 0)", "least_direct_gap_eV": 3.66, "least_direct_gap_at": "near k = (1, 0.3, 0)", "band_gap_with_spin_orbit_eV": 3.31, "least_direct_gap_with_spin_orbit_eV": 3.46}, "structure": {"cell": {"a": 15.31, "b": 4.046, "c": 13.225, "beta": 97.77}, "sites": [["Bi", "2a", 0, 0, 0], ["Bi", "4i", 0.2152, 0, 0.8071], ["Te", "4i", 0.1613, 0, 0.5046], ["Te", "4i", 0.4753, 0, 0.2307], ["Cl", "2d", 0, 0.5, 0.5], ["Cl", "4i", 0.1569, 0, 0.2748], ["Cl", "4i", 0.176, 0, 0.0248], ["O", "4i", 0.0569, 0, 0.8021], ["O", "4i", 0.1644, 0, 0.6435], ["O", "4i", 0.2922, 0, 0.5001], ["O", "4i", 0.3492, 0, 0.1994], ["O", "4i", 0.49, 0, 0.8996]], "relaxed_in": "r²SCAN+rVV10", "starting_structure": "a measured one from the Crystallography Open Database"}, "ground_state": {"method": "r²SCAN+rVV10", "program": "dft", "energy_above_hull_meV_per_atom": 10, "band_gap_eV": 2.87, "band_gap_with_spin_orbit_eV": 2.69, "magnetic_order": "none"}, "run_times": {"this_property": ["HSE06 single point with band energies, 2 runs (22 atoms): 34 s (15 k-points, bands at 2 k-points) and 54 s (24 k-points, bands at 5 k-points) on 16 vCPUs (AMD EPYC).", "HSE06+SOC single point with band energies (22 atoms, 15 k-points, bands at 2 k-points): 2.5 min on 32 vCPUs (AMD EPYC).", "Together these used 1.8 vCPU-hours."]}}